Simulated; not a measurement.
{"formula": "YCoZn2", "space_group": "Cmcm", "property": "electric field gradients and quadrupole couplings", "method": {"name": "r²SCAN", "program": "dft", "known_error": "In our tests on 74 crystals, none a known magnet or with a U, 83 quadrupole couplings lay typically 10% from the measured ones, but small ones can be far off, and in four salts with nearly degenerate d orbitals Fe's Mössbauer splittings were mostly 1.6 to 3 times too large."}, "notes": ["The gradients are for atoms at rest. Vzz is the tensor's principal value of largest size. A coupling is the size of eQVzz/h, for the isotope's tabulated quadrupole moment Q (Stone, IAEA, INDC(NDS)-0833, 2021).", "The gradients are those of the magnetic state, whose order, uneven filling of the orbitals or slight distortion can give a site a gradient or an asymmetry that the structure's symmetry forbids. Where it makes a site's atoms differ, the largest is given. An NQR line leaves out the hyperfine field of that order, which would split it.", "The remaining notes are on the crystal's structure and ground state.", "r²SCAN puts the magnetic metals Cr, Fe and Co too low in energy beside many of their compounds, so one that has been made can seem unstable, most of all where that element is among its competing phases.", "r²SCAN can give a metal moments that are too large, or that the real one lacks, and can choose the wrong order."], "caution": "Some of these results are doubtful; see the notes after them.", "values": {"sites": {"Y": {"Vzz_1e21_V_per_m2": 4.0, "asymmetry": 0.45}, "Co": {"Vzz_1e21_V_per_m2": 2.35, "asymmetry": 0.86, "Vzz_axis": "along a", "isotope": "59Co", "quadrupole_coupling_size_MHz": 23.8, "highest_NQR_line_MHz": 4.7}, "Zn": {"Vzz_1e21_V_per_m2": -3.46, "asymmetry": 0.72, "isotope": "67Zn", "quadrupole_coupling_size_MHz": 10.2, "highest_NQR_line_MHz": 2.83}}}, "structure": {"cell": {"a": 3.803, "b": 9.677, "c": 7.44}, "sites": [["Y", "4c", 0, 0.0608, 0.25], ["Co", "4c", 0, 0.7805, 0.25], ["Zn", "8f", 0, 0.3447, 0.0517]], "relaxed_in": "r²SCAN", "starting_structure": "a calculated one from the Alexandria database"}, "ground_state": {"method": "r²SCAN", "program": "dft", "energy_above_hull_meV_per_atom": 118, "magnetic_order": "antiferromagnetic"}, "notes_on_the_results": {"notes": ["By Löwdin's projections, Co's d orbitals hold 8.03 electrons, and dxy + dx²−y² − (dxz + dyz)/2 − dz² is +0.15, with z along the axis of Vzz. These counts move charge from anions to cations, so they compare only between sites with like neighbours, and to about 0.03 electron. A positive imbalance makes Vzz more positive, but uneven p orbitals, which aren't counted, often outweigh it.", "At Y and Zn, a coarser mesh of k-points may change the gradient by up to a quarter, or by 0.04 × 10²¹ V/m² where it is small.", "Where the asymmetry is near 1, Vzz's sign and axis say little."]}, "run_times": {"this_property": ["r²SCAN single point with electric field gradients, 2 runs (16 atoms, spin-polarised): 32 s (320 k-points) and 54 s (720 k-points) on 16 vCPUs (AMD EPYC).", "r²SCAN single point (16 atoms, 320 k-points, spin-polarised): 43 s on 16 vCPUs (AMD EPYC).", "Together these used 34 vCPU-minutes."]}}